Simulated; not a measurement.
{"formula": "HfZr2S6", "space_group": "C2/m", "property": "band gap under pressure", "method": {"name": "r²SCAN+rVV10, from cells of slightly less and more volume with the shape and atoms relaxed, at 0 K", "program": "dft", "known_error": "In our tests of r²SCAN on nine mostly stiff crystals without moments, the gap's dE/d ln V was on average 1.0 eV from the measured one and its dE/dP 7 meV per GPa, though a soft crystal's error per GPa can be many times that."}, "notes": ["Its molecules, chains or layers are only weakly bound to one another, so the modulus, and any slope per GPa, is rough.", "The slopes leave out spin–orbit coupling, which can change them.", "The remaining notes are on the crystal's structure and ground state.", "The gap in r²SCAN+rVV10 is typically 20 to 30% too narrow, by our tests."], "structure": {"cell": {"a": 13.339, "b": 3.659, "c": 8.639, "beta": 104.42}, "sites": [["Hf", "2a", 0, 0, 0], ["Zr", "4i", 0.3334, 0, 0.6676], ["S", "4i", 0.0283, 0, 0.3019], ["S", "4i", 0.3045, 0, 0.3626], ["S", "4i", 0.364, 0, 0.9728]], "relaxed_in": "r²SCAN+rVV10", "starting_structure": "a calculated one from the Alexandria database"}, "values": {"gap_slope_with_pressure_meV_per_GPa": null, "gap_slope_with_log_volume_eV": null, "least_direct_gap_slope_with_log_volume_eV": 3.65, "hydrostatic_bulk_modulus_GPa": 29.3}, "ground_state": {"method": "r²SCAN+rVV10", "program": "dft", "energy_above_hull_meV_per_atom": 1, "band_gap_eV": 1.19, "band_gap_with_spin_orbit_eV": 1.18, "magnetic_order": "none"}, "notes_on_the_results": {"notes": ["With 2% less and more volume (steps of 0.02 in ln V), and the shape and atoms relaxed, the pressure changes by +0.66 and −0.51 GPa, which is a bulk modulus of 29.3 GPa. Each 1% of volume changes a by 0.60%, b by 0.13% and c by 0.42%, and the angles too.", "The r²SCAN+rVV10 gap changes by −87 meV when squeezed and by +75 meV when stretched. Those make no single slope, as the top of the valence bands moves to another k-point when squeezed. The squeezed side alone gives a dE/d ln V of 4.33 eV and the stretched side 3.76, and neither counts as a result.", "The least direct gap changes by −76 meV when squeezed and by +70 meV when stretched, so its dE/d ln V is 3.65 eV and its dE/dP is −124.7 meV per GPa."]}, "run_times": {"this_property": ["r²SCAN+rVV10 relaxation in a fixed cell, 7 runs (9 atoms, 200 k-points): from 11 s (3 steps) to 23 s (4 steps) on 16 vCPUs (AMD EPYC), summing to 2.1 min.", "r²SCAN+rVV10 single point with band energies, 3 runs (9 atoms): from 12 s (60 k-points, bands at 60 k-points) to 14 s (48 k-points, bands at 53 k-points) on 4 vCPUs (AMD EPYC), summing to 39 s.", "Together these used 36 vCPU-minutes."]}}